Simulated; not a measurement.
{"property": "XPS core-level shifts at a defect", "host": "4H-SiC", "formula": "SiC", "space_group": "P6_3mc", "defect": "Si on a site of C next to Ti on a site of Si", "symbol": "Si_C–Ti_Si(0)", "charge": 0, "series": ["Core-level shifts of Ti in 4H-SiC", "Core-level shifts of the host's atoms around a guest on a site of Si next to Si on a site of C in 4H-SiC"], "method": "Every value is calculated by DFT, and not measured, in the plane-wave PAW program VASP 6.6.1. The cell has 160 sites, on a lattice from r²SCAN in our DFT code, with one mean-value k-point, a cutoff of 410 eV and the PAW files C, Si_GW and Ti_sv. The start is the lowest state of this charge in an earlier search of many sites, shapes and spins, in r²SCAN and HSE06. Its relaxation is in the meta-GGA r²SCAN, as a closed shell. That state's bonds, charges and core levels are used to choose at most three atoms, within 5.5 Å of the defect. On that structure, r²SCAN, the screened hybrid HSE06 and the GGA PBEsol give each one's binding energy as the difference of two total energies (ΔSCF), without and with a whole core hole. Its electron leaves the cell, the valence electrons relax, and the atoms and the other core electrons are held. The hole has no spin, and there is no spin–orbit coupling. Such an energy holds a constant of the PAW file, so only its shift is given, from a reference in the same supercell. Our own code aligns each cell with the perfect one by its far atoms' core levels, and takes out the potential of a charged defect's images, as Kumagai and Oba's point charges (Phys. Rev. B 89, 195205) in the crystal's calculated static permittivity. Bader charges are from critic2, with the smooth valence density summed in the whole density's basins, so they can differ from all-electron ones. The warm-ups start from neutral atoms' density, which in a charged cell draws a harmless warning from VASP's mixer (BRMIX).", "definitions": "A positive shift is to a higher binding energy. It's that between two peaks of one sample, with one Fermi level, in the limit of few defects. A defect that moves the Fermi level also moves all the peaks together, which isn't counted. A charged defect's own potential is counted, with no screening by free carriers or by a nearby defect of the other sign. The initial-state part is from the Kohn–Sham core level in the ground state, and the screening part is the rest, which is negative where the electrons screen the hole better than at the reference. The final state is the one that an SCF with a closed shell reached, and there are no satellites, widths or intensities. Few atoms lie beside a dilute defect, so a shift doesn't show that its peak could be seen. A small v is a vacancy.", "lab_check": "This method missed its lab check, whose mark was a mean miss of 25%. On 36 shifts of a host's atom with one or two known bonds changed, r²SCAN's mean miss was 0.63 eV, or 56% of the measured shifts' mean size (59% in HSE06 and 52% in PBEsol). Of the 34 that were measured at 0.3 eV or more, it gave 33 the right sign and 1 almost no shift, but it gave the smaller shift of Si–H in silicon the wrong sign. All are lines of O, C, Si, Ge or As, so no metal's line was checked, and none was measured at a lone defect in a bulk crystal. They are of the same bond at a surface, at an interface or in a film, where its strain, screening and charge differ. Our shift was too large in 13 of the 14 where our defect was charged (mostly O–H), and too small in 15 of the 22 where it was neutral. On 6 shifts between two forms of a guest, mostly in heavily doped or implanted samples, r²SCAN's mean miss was 2.55 eV (89%), with every sign right. Most of that miss is from two shifts in SiO₂ between forms of opposite charge, which it made about 2.5 times too large.", "known_error": "In our tests in r²SCAN, a cell about twice as large moved 35 shifts at 16 charged defects by a mean 0.02 eV (1.5% of their mean size) and at most 0.08, and 12 shifts at 6 neutral ones by a mean 0.04 eV (6%) and at most 0.15, at a deep defect in silicon. A cutoff of 600 eV with harder PAW files for the light elements moved 20 shifts by a mean 0.01 eV (0.7%). Like atoms' core levels in the perfect cells differ by up to 0.04 eV, and mostly by under 0.01, so a shift of under 0.1 eV means little. Searching 61 defects again, with three times the random moves, found a lower state at 7 of their 183 stable charges (4%).", "notes": ["In our tests on a few gas molecules, the frozen core of this PAW file for Si made Si 2p shifts about 10% larger than all-electron ΔSCF's in PySCF with bonds to F or Cl, and about 20% with bonds to O."], "lines": [{"line": "Ti 2p", "atom": "Ti2", "which": "the defect's own Ti", "neighbours_in_r²SCAN": "4 C at 1.99 to 2.33 Å and 4 Si at 2.35 to 2.64 Å", "against": "the line of Ti_Si(0) in the same crystal", "shift_eV": {"r²SCAN": -0.89, "HSE06": -0.92, "PBEsol": -0.83}, "agreement_between_methods": "The three methods agree on the sign. They span 0.09 eV, or 10% of their mean size.", "parts_in_r²SCAN_eV": {"initial_state": -0.77, "screening": -0.12}, "alignment_and_images_included_in_r²SCAN_eV": 0.05, "reference_sites_in_r²SCAN": [{"neighbours": "4 C at 2.00 to 2.02 Å", "Bader_charge_e": 1.77}]}, {"line": "Si 2p", "atom": "Si1", "which": "part of the defect itself, on no site of Si's own or sharing one", "neighbours_in_r²SCAN": "3 Si at 2.17 to 2.18 Å and 1 Ti at 2.35 Å", "against": "the mean line of Si's sites in the perfect crystal", "shift_eV": {"r²SCAN": -3.29, "HSE06": -3.23, "PBEsol": -2.96}, "agreement_between_methods": "The three methods agree on the sign. They span 0.33 eV, or 10% of their mean size.", "parts_in_r²SCAN_eV": {"initial_state": -2.85, "screening": -0.44}, "alignment_and_images_included_in_r²SCAN_eV": 0.07, "reference_sites_in_r²SCAN": [{"share": 0.5, "neighbours": "4 C at 1.88 to 1.89 Å", "Bader_charge_e": 2.74, "shift_from_the_mean_eV": -0.02}, {"share": 0.5, "neighbours": "4 C at 1.89 to 1.90 Å", "Bader_charge_e": 2.73, "shift_from_the_mean_eV": 0.02}]}, {"line": "C 1s", "atom": "C5", "which": "the C whose bonds the defect changes most, or one of several such, which is on or near a site of its own, 2.0 Å from the nearest part of the defect", "neighbours_in_r²SCAN": "3 Si at 1.85 to 1.87 Å and 1 Ti at 2.00 Å", "against": "the line of C on the same kind of site in the perfect crystal", "shift_eV": {"r²SCAN": -0.63, "HSE06": -0.61, "PBEsol": -0.58}, "shift_from_the_mean_line_of_all_its_sites_eV": {"r²SCAN": -0.65, "HSE06": -0.64, "PBEsol": -0.61}, "agreement_between_methods": "The three methods agree on the sign. They span 0.05 eV, or 8% of their mean size.", "parts_in_r²SCAN_eV": {"initial_state": -0.41, "screening": -0.22}, "alignment_and_images_included_in_r²SCAN_eV": 0.07, "reference_sites_in_r²SCAN": [{"is_this_atom's": true, "share": 0.5, "neighbours": "4 Si at 1.88 to 1.90 Å", "Bader_charge_e": -2.73, "shift_from_the_mean_eV": -0.03}, {"share": 0.5, "neighbours": "4 Si at 1.89 Å", "Bader_charge_e": -2.73, "shift_from_the_mean_eV": 0.03}]}], "structure_in_r²SCAN": {"shape": "One Si lies on a 4-fold site of C, with 3 Si at 2.17 to 2.18 Å and 1 Ti at 2.35 Å. One Ti lies 0.73 Å from a 4-fold site of Si, with 4 C at 1.99 to 2.33 Å and 4 Si at 2.35 to 2.64 Å. Those two atoms are 2.35 Å apart. The site of C that holds Si is of kind 2 of 2, which has 4 Si at 1.89 Å in the perfect crystal. The site of Si that holds Ti is of kind 1 of 2, which has 4 C at 1.88 to 1.89 Å in the perfect crystal.", "largest_force_eV_per_Å": 0.03, "triplet_above_the_closed_shell_at_this_structure_and_k_point_eV": 1.89, "nearest_and_most_shifted_atoms": {"columns": "atom, x, y and z (Å from the defect's middle), and initial-state shift (eV; C 1s, Si 2p and Ti 2p) from its own site in the perfect crystal, or for one of the defect's own atoms from its reference", "rows": ["Si1 -0.001 0.002 1.177 -2.85", "Ti2 0.001 -0.002 -1.177 -0.77", "C3 -0.003 -1.991 -1.141 -0.40", "C4 -1.725 0.990 -1.143 -0.39", "C5 1.730 0.998 -1.140 -0.41", "Si6 0.002 1.964 2.114 -0.61", "Si7 1.702 -0.976 2.115 -0.61", "Si8 -1.705 -0.984 2.110 -0.58", "C9 0.000 0.001 -3.503 +1.00", "Si10 -0.001 -1.897 -3.006 +0.14", "Si11 -1.645 0.945 -3.006 +0.14", "Si12 1.647 0.950 -3.004 +0.14", "C13 -1.577 2.725 1.446 -0.10", "C14 1.573 -2.724 1.446 -0.10", "C15 1.582 2.733 1.447 -0.07", "C16 -3.159 0.000 1.441 -0.07"]}, "references": {"Ti_Si(0)": "One Ti lies on a 4-fold site of Si, with 4 C at 2.00 to 2.02 Å. The site of Si that holds Ti is of kind 1 of 2, which has 4 C at 1.88 to 1.89 Å in the perfect crystal."}, "primitive_cell_Å": ["3.0779 0.0000 0.0000", "-1.5390 2.6655 0.0000", "0.0000 0.0000 10.0772"], "supercell_matrix": [[0, 4, 0], [2, -1, -1], [-5, -2, 0]], "nearest_image_Å": 12.3}, "run_times": ["r²SCAN relaxation in VASP, with core levels and a triplet's single point, 2 runs (160 atoms): 321 to 411 s each on 16 vCPUs (AMD EPYC, Intel Xeon).", "r²SCAN relaxation of the perfect cell in VASP, with core levels and Bader charges (160 atoms): 369 s on 16 vCPUs (AMD EPYC).", "r²SCAN single point in VASP, and its Bader charges in critic2, 3 runs (160 atoms): 136 to 319 s each on 16 vCPUs (AMD EPYC).", "r²SCAN single points without a core hole and with each, in VASP, from a semilocal warm-up, 4 runs (160 atoms): 379 to 1,638 s each on 16 vCPUs (AMD EPYC, Intel Xeon).", "HSE06 single point without a core hole, in VASP, from a semilocal warm-up, 3 runs (160 atoms): 464 to 651 s each on 16 vCPUs (AMD EPYC, Intel Xeon).", "HSE06 single point with a core hole, in VASP, from a semilocal warm-up, 8 runs (160 atoms): 397 to 1,147 s each on 16 vCPUs (AMD EPYC, Intel Xeon).", "PBEsol single points without a core hole and with each, in VASP, from a semilocal warm-up, 4 runs (160 atoms): 191 to 508 s each on 16 vCPUs (AMD EPYC, Intel Xeon).", "PBEsol single point without a core hole, in VASP, from a semilocal warm-up (160 atoms): 72 s on 16 vCPUs (AMD EPYC)."]}